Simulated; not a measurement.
{"formula": "PuFeGeH2", "space_group": "Cmcm", "property": "relaxed structure and formation energy", "method": {"name": "r²SCAN", "program": "dft", "known_error": "On compounds of Pa to Cm in our tests, with or without rVV10, it missed over 50 measured formation enthalpies by 0.07 to 0.08 eV per atom and 147 volumes by 2.2% on average."}, "notes": ["A learned potential took the relaxation's first steps, and DFT finished it. No distortion of lower symmetry was looked for, except any that an order of spins or orbitals brings, so the crystal may be unstable against one.", "The values with spin–orbit coupling rest on a further run, with no atom moved and the spins started along c. All the others leave it out. With Pa to Cm we haven't tested the coupling's effect on the formation energy against measurement, and it can differ much between functionals and between programs.", "The hull is built from a list of measured and predicted phases of these elements, in the same method. Most of those were relaxed by a learned potential and then loosely by DFT, which in a few left the potential's cell as it was.", "In our tests the cohesive energies of 22 transition metals missed by 0.4 eV per atom on average, and a compound carries its elements' errors in proportion.", "In our tests the cohesive energies of Th to Cm missed by up to 1 eV per atom.", "The density takes Pu's mass number as 244.", "The states at the Fermi level are averaged over about 0.1 eV.", "The formation energy leaves out zero-point energy, which matters with so much hydrogen.", "Our list of phases has no other structure of this formula, so none was compared.", "A partly filled 5f shell has several states in r²SCAN, and a calculation can end in one that is up to 0.1 eV per atom above the lowest, with another gap and another ranking of the magnetic orders. In our tests, r²SCAN's volumes for metals with moments on plutonium ran from 6% too small to 10% too large.", "The moments on plutonium are the spins alone, without the orbital moment, which opposes the spin and is usually as large or larger. The real moments on plutonium, and their order, may be quite different, and in many such metals they vanish. With five 5f electrons plutonium's real moment is about 1 μB at most, and with six it is zero, so a larger spin here doesn't mean a larger real moment.", "Plutonium has no stable isotope, so this crystal is radioactive.", "DFT can miss strong correlation in the 5f bands of plutonium, so the real states at the Fermi level may be quite different.", "r²SCAN can give a metal moments that are too large, or that the real one lacks, and can choose the wrong order."], "caution": "Some of these results are doubtful; see the notes after them.", "structure": {"cell": {"a": 3.869, "b": 10.759, "c": 5.796}, "sites": [["Pu", "4c", 0, 0.2949, 0.25], ["Fe", "4a", 0, 0, 0], ["Ge", "4c", 0, 0.5736, 0.25], ["H", "8f", 0, 0.1645, 0.5573]], "relaxed_in": "r²SCAN", "before_relaxation": {"source": "a calculated one from the Alexandria database", "left_out_as_compressed": true, "compared_with": "the relaxed cell, which is over 3% larger"}}, "values": {"formation_energy_eV_per_atom": -0.426, "energy_above_hull_meV_per_atom": 44, "cohesive_energy_eV_per_atom": 3.72, "band_gap_eV": 0.0, "states_at_fermi_level_per_eV_per_atom": 0.48, "unenhanced_sommerfeld_coefficient_mJ_per_K2_per_mol_of_atoms": 1.12, "density_g_per_cm3": 10.31, "volume_Å3_per_atom": 12.06, "magnetic_order": "antiferromagnetic", "kind_of_order_is_decided_in_this_method": true, "net_moment_μB_per_formula_unit": 0.0, "formation_energy_with_spin_orbit_eV_per_atom": -0.423, "band_gap_with_spin_orbit_eV": 0.0, "states_at_fermi_level_with_spin_orbit_per_eV_per_atom": 0.64, "dimensions_of_bonding": 3, "is_polar": false, "nearest_neighbours_Å": {"Fe–H": 1.8, "Pu–H": 2.27, "Fe–Ge": 2.54}, "neighbours": {"Pu": "6 H (2 at 2.27 and 4 at 2.28 Å), 5 Ge (1 at 3.00, 2 at 3.07 and 2 at 3.22 Å), 6 Fe (4 at 3.27 and 2 at 3.49 Å) and 4 Pu at 3.62 Å", "Fe": "2 H at 1.80 Å (180° apart), 4 Ge at 2.54 Å, 2 Fe at 2.90 Å and 4 Pu at 3.27 Å", "Ge": "4 Fe at 2.54 Å and 5 Pu (1 at 3.00, 2 at 3.07 and 2 at 3.22 Å)", "H": "1 Fe at 1.80 Å and 3 Pu (1 at 2.27 and 2 at 2.28 Å)"}, "shortest_distances_of_other_pairs_Å": {"Ge–Ge": 3.3}, "lowest_mixture_of_other_formulas": [{"formula": "PuH3", "space_group": "P6_3/mmc", "share_of_atoms": 0.4, "formation_energy_eV_per_atom": -0.592, "structure_is_from": "the Materials Project"}, {"formula": "PuGeH", "space_group": "Cmcm", "share_of_atoms": 0.3, "formation_energy_eV_per_atom": -0.711, "structure_is_from": "Alexandria"}, {"formula": "Fe3Ge", "space_group": "Pm-3m", "share_of_atoms": 0.267, "formation_energy_eV_per_atom": -0.075, "structure_is_from": "the Materials Project"}, {"formula": "Ge", "share_of_atoms": 0.033}], "energy_above_that_mixture_meV_per_atom": 44}, "notes_on_the_results": {"notes": ["Through its 6 H, Pu shares edges with 6 Pu. That count leaves out Fe and Ge.", "The formation energy is relative to distorted δ-Pu (not its usual form, antiferromagnetic in r²SCAN, unlike the real metal), ferromagnetic bcc Fe, diamond Ge and H₂ molecules.", "In its magnetic order, a distortion strains the crystal by up to 1.0% and shifts atoms by up to 0.03 Å, which is averaged out in the structure that is given.", "Spin–orbit coupling's change in the states at the Fermi level is so large that it may come from a sharp peak in the density of states, and is then unreliable."]}, "run_times": {"relaxation_and_ground_state": ["The learned potential PET-OMat, first guess at the structure, which DFT may not use (10 atoms): 10 s on 4 vCPUs (AMD EPYC).", "r²SCAN single point, 12 runs (10 atoms, spin-polarised): from 46 s (80 k-points) to 5.1 min (240 k-points, light settings) on 4 vCPUs (Intel Xeon), summing to 26 min.", "r²SCAN single point, 22 runs (spin-polarised): from 20 s (20 atoms, 144 k-points, light settings) to 9.4 min (20 atoms, 400 k-points) on 16 vCPUs, summing to 39 min.", "r²SCAN relaxation, 8 runs (spin-polarised): from 47 s (10 atoms, 324 k-points, 7 steps) to 11 min (20 atoms, 400 k-points, 9 steps) on 16 vCPUs, summing to 35 min.", "r²SCAN relaxation (20 atoms, 160 k-points, spin-polarised, 8 steps): 12 min on 32 vCPUs (Intel Xeon).", "r²SCAN relaxation, with its SCF unconverged (20 atoms, 160 k-points, spin-polarised, 2 steps): 3.0 min on 16 vCPUs (Intel Xeon).", "r²SCAN single point with band energies (20 atoms, 400 k-points, bands at 272 k-points, spin-polarised): 1.8 min on 16 vCPUs (AMD EPYC).", "r²SCAN single point with density of states (20 atoms, 80 k-points, 640-point k-mesh for the density of states, spin-polarised): 41 s on 16 vCPUs (AMD EPYC).", "r²SCAN+SOC single point with density of states (20 atoms, 80 k-points, 640-point k-mesh for the density of states): 16 min on 16 vCPUs (Intel Xeon).", "Together these used 34 vCPU-hours."]}}